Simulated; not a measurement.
{"formula": "NaSrP", "space_group": "P-62m", "property": "lattice thermal conductivity", "of": {"temperature_K": 300}, "method": {"name": "the phonons' Boltzmann equation with three-phonon, four-phonon and isotope scattering, and wave-like tunnelling between branches, on forces from r²SCAN+rVV10", "program": "The DFT code, phono3py 4.13 and FourPhonon 1.3, with our own scripts for the force constants", "known_error": "In our test of r²SCAN near 300 K on 44 crystals that are bonded in three dimensions, it lay typically 13% above single crystals' measured values and 50% above polycrystals', and one in ten was off by a factor of 2."}, "notes": ["The crystal is taken as perfectly ordered, and any mixing of its elements on one kind of site, as in a solid solution, would usually lower the conductivity, and greatly if their masses differ widely.", "The conductivity is a mean over directions, for the perfect lattice as it is at 0 K, whether or not that survives to this temperature.", "The force constants were fitted to the forces in 100 randomly displaced supercells, with Born charges found by perturbation theory with r²SCAN.", "The strongest bonds set the cubic forces' share, which says little of a loosely held atom.", "The carriers' medians are weighted by the heat that each mode carries, and that of the free path needn't be the product of the other two. These medians follow whichever modes still carry the heat, so more scattering can raise them.", "Branches are counted from the lowest at each wavevector.", "The phonons' mesh has 1,053 wavevectors, and a listed mode's share of the heat is that of all its equivalent wavevectors together. The modes nearest Γ also stand for the longer waves that the mesh misses, so their shares, and those of the lowest frequencies, depend on the mesh.", "Tunnelling between branches is in the conductivity, and is left out of the shares of the heat and of the medians.", "Wavevectors q are in the reciprocal axes of the conventional cell.", "The remaining notes are on the crystal's structure and ground state.", "The gap in r²SCAN+rVV10 is typically 20 to 30% too narrow, by our tests."], "structure": {"cell": {"a": 7.631, "c": 4.47}, "sites": [["Na", "3f", 0.2417, 0, 0], ["Sr", "3g", 0.5848, 0, 0.5], ["P", "1b", 0, 0, 0.5], ["P", "2c", "1/3", "2/3", 0]], "relaxed_in": "r²SCAN+rVV10", "starting_structure": "a calculated one from the Materials Project"}, "values": {"conductivity_W_per_m_K": 3.3, "conductivity_by_axis_W_per_m_K": {"a": 3.0, "b": 3.0, "c": 3.8}, "isotopically_pure_conductivity_W_per_m_K": 3.3, "conductivity_in_100_nm_grains_W_per_m_K": 2.3, "conductivity_by_axis_within_one_100_nm_grain_W_per_m_K": {"a": 2.1, "b": 2.1, "c": 2.7}, "frequency_below_which_heat_is_carried_in_100_nm_grains_cm-1": {"50%": 67, "90%": 174}, "percent_of_heat_by_the_lowest_three_branches_in_100_nm_grains": 63, "lattice_thermal_diffusivity_mm2_per_s": 2.1, "isochoric_heat_capacity_MJ_per_m3_K": 1.56, "heat_carriers": {"median_free_path_nm": 33, "median_speed_km_per_s": 2.8, "median_lifetime_ps": 9.8, "percent_of_heat_capacity_that_carries_half_the_heat": 0.88}, "frequency_below_which_heat_is_carried_cm-1": {"50%": 54, "90%": 159}, "percent_of_heat_by_frequency_cm-1": {"0 to 20": 8, "20 to 40": 27, "40 to 60": 24, "60 to 80": 15, "80 to 100": 6, "100 to 120": 4, "120 to 140": 2, "140 to 160": 6, "160 to 180": 4, "180 to 200": 2, "over 200": 4}, "percent_of_heat_by_branch": {"1": 26, "2": 20, "3": 28, "4": 1, "5": 1, "6": 1, "7 to 27": 23}, "modes_that_carry_the_most_heat": [{"branch": 3, "at": "q = (1/9, 0, 0)", "equivalent_wavevectors": 6, "frequency_cm-1": 28, "speed_km_per_s": 4.9, "lifetime_ps": 47, "percent_of_heat": 6.7}, {"branch": 1, "at": "q = (1/9, 0, 1/13)", "equivalent_wavevectors": 12, "frequency_cm-1": 25, "speed_km_per_s": 3.0, "lifetime_ps": 51, "percent_of_heat": 4.9}, {"branch": 3, "at": "q = (1/9, 0, 1/13)", "equivalent_wavevectors": 12, "frequency_cm-1": 42, "speed_km_per_s": 5.1, "lifetime_ps": 17, "percent_of_heat": 4.7}, {"branch": 3, "at": "q = (0, 0, 1/13)", "equivalent_wavevectors": 2, "frequency_cm-1": 31, "speed_km_per_s": 5.3, "lifetime_ps": 58, "percent_of_heat": 3.8}, {"branch": 1, "at": "q = (1/9, 0, 0)", "equivalent_wavevectors": 6, "frequency_cm-1": 17, "speed_km_per_s": 3.0, "lifetime_ps": 59, "percent_of_heat": 3.1}, {"branch": 2, "at": "q = (1/9, 0, 0)", "equivalent_wavevectors": 6, "frequency_cm-1": 19, "speed_km_per_s": 3.3, "lifetime_ps": 40, "percent_of_heat": 2.6}, {"branch": 2, "at": "q = (1/9, 0, 1/13)", "equivalent_wavevectors": 12, "frequency_cm-1": 25, "speed_km_per_s": 3.1, "lifetime_ps": 24, "percent_of_heat": 2.4}, {"branch": 3, "at": "q = (1/9, 1/9, 0)", "equivalent_wavevectors": 6, "frequency_cm-1": 48, "speed_km_per_s": 4.7, "lifetime_ps": 19, "percent_of_heat": 1.9}], "heat_capacity_weighted_anharmonic_linewidth_percent_of_frequency": 1.9, "cubic_forces_at_classical_thermal_displacements_percent_of_harmonic": 17, "four_phonon_percent_of_heat_carrying_phonons_scattering": 5, "tunnelling_percent_of_conductivity": 6}, "ground_state": {"method": "r²SCAN+rVV10", "program": "dft", "energy_above_hull_meV_per_atom": 0, "magnetic_order": "none"}, "notes_on_the_results": {"notes": ["The conductivity would be 5% higher without four-phonon scattering, and unchanged in the relaxation-time approximation.", "Our own correction for the longest sound waves, which phono3py's mesh samples poorly, gives 12% of the conductivity.", "The grains' walls are taken to scatter every phonon. The conductivity in grains includes 0.20 W/(m K) of tunnelling, which was calculated again with the walls' scattering added to the modes' widths. The values by axis within one grain include tunnelling.", "Tunnelling isn't calculated again for the mean values without four-phonon scattering and with one isotope of each element, but is held at 0.20 W/(m K).", "By the fitted force constants, the lowest optical mode at Γ is 93 cm⁻¹, moving the atoms mostly along c, with 100% of its kinetic energy on Sr; and the lowest mode of the waves that double the cell, at M, is 62 cm⁻¹, moving the atoms mostly perpendicular to c, with 83% of its kinetic energy on Sr and 11% on P. A mode can be low because its atoms are heavy, so these shares needn't show which atom is held most loosely.", "A separate calculation of its harmonic spectrum, by frozen waves, found no imaginary mode at its own wavevectors."]}, "run_times": {"this_property": ["Drawing of randomly displaced supercells: 2 s on 4 vCPUs (AMD EPYC).", "r²SCAN+rVV10 single point, 100 runs: from 7 s (27 atoms, 12 k-points) to 18 s (45 atoms, 12 k-points) on 16 vCPUs (AMD EPYC), summing to 17 min.", "r²SCAN+rVV10 single point, 4 runs (27 atoms, 2×2×2 k-mesh): 14 s each on 4 vCPUs (AMD EPYC), summing to 56 s.", "r²SCAN DFPT permittivity and Born charges with their ground state (9 atoms, 96 k-points, 225-point k-mesh for the density and further k-points of its own for the field's response): 23 s on 16 vCPUs (AMD EPYC).", "phono3py and FourPhonon, phonon Boltzmann transport with three-phonon scattering and randomly sampled four-phonon processes, after a fit of force constants to given forces (9 atoms, 1,053 three-phonon q-points): 8.1 min on 16 vCPUs (AMD EPYC).", "Together these used 7.0 vCPU-hours."]}}